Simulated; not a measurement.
{"formula": "Na2W4O13", "space_group": "C2/m", "property": "band gap", "method": {"name": "HSE06, without phonons or spin–orbit coupling, but for the values that name the coupling", "program": "dft", "known_error": "In our tests on 25 oxides of early transition metals to which it gave 2 to 4 eV, HSE06 missed the measured gap, mostly an edge of absorption, by 0.4 eV on average, and was usually too wide."}, "notes": ["The change that spin–orbit coupling makes to the gap is from HSE06 made self-consistent with it.", "Coordinates of k are in the reciprocal axes of the conventional cell."], "caution": "The crystal's structure or ground state is in some doubt; see the notes after the results.", "structure": {"cell": {"a": 16.527, "b": 3.776, "c": 8.414, "beta": 96.15}, "sites": [["Na", "4i", 0.2877, 0, 0.8072], ["W", "4i", 0.0877, 0, 0.8704], ["W", "4i", 0.0984, 0, 0.4759], ["O", "2a", 0, 0, 0], ["O", "4i", -0.0011, 0, 0.6551], ["O", "4i", 0.1526, 0, 0.6937], ["O", "4i", 0.1722, 0, 0.0132], ["O", "4i", 0.1749, 0, 0.3499], ["O", "4i", 0.4057, 0, 0.5028], ["O", "4i", 0.4234, 0, 0.1442]], "relaxed_in": "r²SCAN", "starting_structure": "a calculated one from the Materials Project"}, "values": {"band_gap_eV": 2.55, "gap_type": "indirect", "valence_top_at": "zone-boundary point k = (0.5, 0.5, −0.5)", "conduction_bottom_at": "Γ", "least_direct_gap_eV": 3.34, "least_direct_gap_at": "Γ", "band_gap_with_spin_orbit_eV": 2.54, "least_direct_gap_with_spin_orbit_eV": 3.33}, "measured": ["Measured on Na2W4O13 (P-1): band gap 3.1 eV."], "ground_state": {"method": "r²SCAN", "program": "dft", "energy_above_hull_meV_per_atom": 6, "band_gap_eV": 1.69, "band_gap_with_spin_orbit_eV": 1.68, "magnetic_order": "none"}, "notes_on_the_results": {"notes": ["The remaining notes are on the crystal's structure and ground state.", "The crystal lies 6 meV per atom above another structure of this formula, one from the Materials Project in space group P-1."]}, "run_times": {"this_property": ["HSE06 single point with band energies, 2 runs (19 atoms): 18 s (25 k-points, bands at 1 k-point) and 22 s (36 k-points, bands at 3 k-points) on 16 vCPUs (AMD EPYC).", "HSE06+SOC single point with band energies (19 atoms, 25 k-points, bands at 1 k-point): 99 s on 32 vCPUs (AMD EPYC).", "Together these used 63 vCPU-minutes."]}}